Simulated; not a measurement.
{"formula": "Rb3AgMn2Br9", "space_group": "P-3m1", "property": "magnetic ground state among collinear orders", "method": {"name": "r²SCAN+U+rVV10 (U = 1.7 eV on Mn)", "program": "dft", "known_error": "On oxides and halides with a U in our tests, it told rightly whether a magnet has a net moment or is an antiferromagnet in 158 of 184, missed measured ordered moments by 0.3 μB on average, and gave an order to 10 of 11 that really have none. Its competing phases and elements may have used any of our builds. Put on one zero, their energies agreed within 0.13 meV per atom in nine of ten, but about one magnetic run in fifty ended in another state."}, "notes": ["The moments are spins alone, and a site's is that within a sphere whose radius is about 0.4 of its atom's shortest bond.", "A label such as Br2 counts that element's sites, in the structure's order.", "The polarisation is averaged over about 0.1 eV."], "caution": "Some of these results are doubtful; see the notes after them.", "structure": {"cell": {"a": 7.515, "c": 9.222}, "sites": [["Rb", "1a", 0, 0, 0], ["Rb", "2d", "1/3", "2/3", 0.3386], ["Ag", "1b", 0, 0, 0.5], ["Mn", "2d", "1/3", "2/3", 0.8323], ["Br", "3e", 0.5, 0, 0], ["Br", "6i", 0.1698, 0.8302, 0.6726]], "relaxed_in": "r²SCAN+U+rVV10 (U = 1.7 eV on Mn)", "starting_structure": "a calculated one from the Alexandria database"}, "values": {"magnetic_order": "ferromagnetic", "kind_of_order_is_decided_in_this_method": true, "net_moment_μB_per_formula_unit": 9.0, "magnetisation_T": 0.23, "site_moments_μB": {"Ag": -0.16, "Mn": 4.39, "Br2": -0.03}, "spin_polarisation_at_fermi_level_percent": 100, "whole_band_gap_of_the_insulating_spin_eV": 3.77, "list_of_orders": [{"order": "parallel spins", "energy_meV_per_magnetic_atom": 0}, {"order": "spins opposed in all of the Mn–Mn pairs at 5.33 Å and none at 7.51 Å", "energy_meV_per_magnetic_atom": 43}, {"order": "spins opposed in none of the Mn–Mn pairs at 5.33 Å and all at 7.51 Å", "energy_meV_per_magnetic_atom": 66}, {"order": "spins opposed in 1/3 of the Mn–Mn pairs at 5.33 Å and 2/3 at 7.51 Å", "energy_meV_per_magnetic_atom": 76}]}, "ground_state": {"method": "r²SCAN+U+rVV10", "program": "dft", "energy_above_hull_meV_per_atom": 18}, "notes_on_the_results": {"notes": ["By their coarse meshes of k-points, the list's energies can be several meV off.", "The pairs that Br bridges at over 140° are Ag–Br–Mn at 5.31 Å (179°), all opposed; and Mn–Br–Mn at 5.33 Å (180°), all parallel.", "This is the lowest state found from 11 collinear starts. The list's distances and energies, per Mn, are from rougher runs with fewer k-points, on the structure relaxed from parallel spins. With the two compared states relaxed and with the full k-points, the best other state lies 35 meV per Mn higher. The list leaves out further states, from +79 up.", "The Mn ions lie on a symmetry axis and, by a rough count from the net moment, may have their d level partly filled, and no run started from a Jahn–Teller distortion that alternates from ion to ion. So r²SCAN+U+rVV10 could have missed a gap that needs such a distortion, or an order of the orbitals or charges.", "The electrons with a U may settle in several states, and this is the lowest that a search found in this cell.", "The ground state's Fermi level lies about 0.6 eV below a gap of about 1.8 eV, with 1 hole between them for every 15 atoms. It is a half-metal, with its gap in the minority spin.", "The crystal comes out as a metal with its U, which suits insulators: a U favours moments, and an order of charges or orbitals that would open a gap can be missed."]}}